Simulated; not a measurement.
{"formula": "Cs3BP2", "space_group": "C2/c", "property": "Seebeck coefficient against doping and temperature", "of": {"carriers": "electrons"}, "method": {"name": "Boltzmann equation at a constant relaxation time, on HSE06's bands with spin–orbit coupling, as our own script fitted them to its levels and r²SCAN's", "program": "The DFT code and BoltzTraP2 26.3.1", "known_error": "In our only tests with gaps over 1 eV in r²SCAN, on three oxides and TiCoSb, whose gaps reach 2.2 eV, it fell short of all 14 measured coefficients, typically by a third. Our checks add no k-points between the lines that a note describes, so a value can occasionally be off by several times what they show, above all where many bands cross near an edge, as in a supercell."}, "notes": ["Each mass is that of one parabolic band with as many electrons and the same conductivity or Seebeck coefficient.", "The values without an axis are for grains of all orientations side by side. In so low a symmetry the axes are the conductivity's principal ones, which are found anew at each doping and temperature.", "While one sign of carrier conducts, the coefficient depends on how the relaxation time changes with energy, and not on its length. The second set of values has scattering in proportion to the density of states, which in doped crystals missed measurements by more, nearly always falling short, and sometimes had the wrong sign.", "The highest power factor is sought among the dopings of 10¹⁷ to 10²¹ per cm³ that give the coefficient the carriers' own sign, and leave the Fermi level within 0.5 eV of the gap.", "Doping only moves the Fermi level in the static crystal's bands, which is crude at 10²¹ per cm³. Phonon drag and polarons are left out, and whether the crystal can be so doped or so heated isn't calculated.", "The remaining notes are on the crystal's structure and ground state.", "The gap in r²SCAN+rVV10 is typically 20 to 30% too narrow, by our tests."], "values": {"net_doping_per_cm3": [1e+18, 1e+19, 1e+20, 1e+21], "seebeck_coefficient_microvolt_per_K": {"300 K": [-535, -339, -156, -49], "600 K": [-630, -433, -241, -83], "900 K": [-683, -485, -290, -111]}, "seebeck_coefficient_with_scattering_by_density_of_states_microvolt_per_K": {"300 K": [-484, -289, -111, -10], "600 K": [-570, -372, -181, -29], "900 K": [-620, -422, -227, -54]}, "seebeck_coefficient_by_axis_microvolt_per_K": {"best conducting": {"300 K": [-535, -338, -157, -55], "600 K": [-635, -438, -246, -90], "900 K": [-689, -491, -296, -117]}, "second": {"300 K": [-535, -338, -156, -46], "600 K": [-628, -430, -238, -78], "900 K": [-678, -480, -285, -106]}, "third": {"300 K": [-537, -340, -156, -36], "600 K": [-624, -426, -232, -73], "900 K": [-674, -476, -280, -105]}}, "conductivity_over_relaxation_time_1e18_per_ohm_m_s": {"300 K": [0.044, 0.44, 4.3, 35], "600 K": [0.04, 0.4, 3.9, 31], "900 K": [0.034, 0.34, 3.3, 27]}, "conductivity_over_relaxation_time_by_axis_1e18_per_ohm_m_s": {"best conducting": {"300 K": [0.062, 0.62, 6.0, 53], "600 K": [0.057, 0.57, 5.6, 48], "900 K": [0.05, 0.5, 4.9, 41]}, "second": {"300 K": [0.044, 0.44, 4.3, 33], "600 K": [0.04, 0.4, 3.8, 30], "900 K": [0.033, 0.33, 3.2, 25]}, "third": {"300 K": [0.025, 0.25, 2.5, 17], "600 K": [0.022, 0.22, 2.1, 15], "900 K": [0.018, 0.18, 1.8, 13]}}, "fermi_level_above_the_conduction_band_bottom_eV": {"300 K": [-0.1, -0.03, 0.04, 0.22], "600 K": [-0.25, -0.13, 0.0, 0.2], "900 K": [-0.43, -0.25, -0.07, 0.17]}, "conductivity_mass_in_electron_masses": {"300 K": [0.64, 0.64, 0.66, 0.82], "600 K": [0.71, 0.71, 0.73, 0.91], "900 K": [0.83, 0.83, 0.85, 1.1]}, "seebeck_mass_in_electron_masses": {"300 K": [1.4, 1.4, 1.4, 1.6], "600 K": [1.4, 1.4, 1.5, 1.5], "900 K": [1.4, 1.4, 1.4, 1.4]}, "highest_power_factor_over_relaxation_time_1e10_W_per_m_K2_s": {"300 K": 11, "600 K": 28, "900 K": 39}, "doping_at_that_power_factor_per_cm3": {"300 K": 1e+20, "600 K": 4e+20, "900 K": 4e+20}, "seebeck_coefficient_at_that_power_factor_microvolt_per_K": {"300 K": -131, "600 K": -148, "900 K": -170}, "gap_of_these_bands_eV": 2.5}, "structure": {"cell": {"a": 9.76, "b": 9.581, "c": 9.824, "beta": 109.77}, "sites": [["Cs", "4e", 0, 0.1593, 0.25], ["Cs", "8f", 0.2032, 0.4495, 0.9823], ["B", "4e", 0, 0.788, 0.25], ["P", "8f", 0.1188, 0.2142, 0.6481]], "relaxed_in": "r²SCAN+rVV10", "starting_structure": "a measured one from the Crystallography Open Database"}, "ground_state": {"method": "r²SCAN+rVV10", "program": "dft", "energy_above_hull_meV_per_atom": 0, "magnetic_order": "none"}, "notes_on_the_results": {"notes": ["The bands are r²SCAN's, corrected by a fit to HSE06's own levels at 45 k-points. Near the edges the fit misses a point that is left out of it by about 3 meV, on average.", "The bands have a gap of 2.50 eV, against a gap of 2.13 eV in r²SCAN with spin–orbit coupling.", "Within 0.3 eV of their bottom, the conduction bands have minima at a point near k = (0.65, 0.02, −0.37) (2 valleys), at Γ (one valley, 0.01 eV higher) and at a point near k = (0, 0.6, 0) (2 valleys, 0.22 eV higher). Here k is in the reciprocal axes of the conventional cell. Valleys with a barrier of under 15 meV between them count as one. Where two bands cross, the interpolation can make the crossing look like a valley.", "The sums count the calculated bands' states within 1.2 eV of the band edges, with BoltzTraP2's limit on the Fermi function's argument (fd._FD_XMAX) set to 60. For the second set, our script finds the mean squared velocity at each energy in bins of 0.005 meV, on up to eight randomly shifted k-meshes.", "BoltzTraP2 interpolated the bands from 1,705 k-points that symmetry leaves distinct, and misses further points near the edges by about 1 meV. The crystal's lattice planes lie up to 9.2 Å apart, so each k-point near a band edge was put on a line of 16 across the zone, at right angles to those planes. As a check, the sums were repeated with lines of half as many, and with a Fourier series that is smoother from one line to the next, each time with other random shifts. That changes the given tables of Seebeck coefficients and conductivities by 2% or less, with a coefficient's size taken as at least 86 μV/K and at most 500."]}, "run_times": {"this_property": ["r²SCAN single point, 2 runs (12 atoms): 7 s (24 k-points) and 17 s (96 k-points) on 4 vCPUs (AMD EPYC).", "r²SCAN single point with band energies, 2 runs (12 atoms, 24 k-points): 7 s (bands at 79 k-points) and 7 s (bands at 45 k-points) on 16 vCPUs (AMD EPYC).", "r²SCAN single point with band energies (12 atoms, 24 k-points, bands at 35 k-points): 17 s on 4 vCPUs (AMD EPYC).", "r²SCAN+SOC single point with band energies, 6 runs (12 atoms, 24 k-points): from 10 s (bands at 6 k-points) to 73 s (bands at 96 k-points) on 16 vCPUs, summing to 3.5 min.", "Gaussian-process model of a hybrid's correction to the bands, 3 runs: 1 to 2 s each on 4 vCPUs (AMD EPYC), summing to 5 s.", "HSE06+SOC single point with band energies, 2 runs (12 atoms, 12 k-points, light settings): 3.0 min (bands at 17 k-points) and 3.1 min (bands at 22 k-points) on 16 vCPUs (Intel Xeon).", "r²SCAN+SOC single point with band energies, 9 runs (12 atoms, 24 k-points): from 53 s (bands at 155 k-points) to 3.7 min (bands at 154 k-points) on 16 vCPUs (Intel Xeon), summing to 19 min.", "BoltzTraP2, band interpolation and Boltzmann transport, 3 runs (12 atoms, 10 bands): from 13 s (858 irreducible k-points) to 34 s (1,705 irreducible k-points) on 4 vCPUs, summing to 66 s.", "BoltzTraP2, band interpolation and search for valleys (12 atoms, 10 bands, 320 irreducible k-points): 3 s on 4 vCPUs (Intel Xeon).", "Together these used 7.7 vCPU-hours."]}}